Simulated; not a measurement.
{"material": "amorphous Fe₆₅Ge₃₅", "nominal_atomic_percent": {"Fe": 65.0, "Ge": 35.0}, "how_its_cells_were_made": "The learned potential PET-OMat-S 1.0 cooled 4 melts of about 100 atoms (starting temperature 1300 to 1400 K) at 10 to 31 K/ps, with its pressure corrected to DFT's, to 45% of their starting temperature, and then to 300 K in a few ps. VASP, in r²SCAN at one k-point, with collinear spin from a ferromagnetic start, then relaxed each glass's atoms and volume at 0 K. So fast a quench leaves more disorder than a real glass has, and the composition may really crystallise or unmix.", "cell": "Number 3 of 4. One cell's values scatter about the glass's.", "atoms_in_the_cell": {"Fe": 65, "Ge": 35}, "structure": {"method": "A learned potential's quench, relaxed in r²SCAN by VASP.", "cubic_cell_side_angstrom": 10.978, "positions_angstrom": {"Fe": [[7.62, 0.19, 5.66], [1.09, 5.33, 8.88], [3.61, 9.06, 1.69], [6.83, 2.03, 3.61], [2.01, 2.29, 1.08], [10.78, 7.69, 9.37], [10.08, 10.64, 6.87], [1.49, 0.71, 7.07], [10.65, 10.11, 2.33], [9.96, 6.78, 5.23], [3.86, 0.38, 0.74], [7.26, 0.33, 10.28], [6.33, 8.43, 2.73], [2.57, 6.79, 2.45], [4.65, 5.92, 3.84], [5.46, 7.29, 9.98], [2.26, 1.33, 9.7], [0.64, 0.6, 4.42], [6.18, 1.18, 7.62], [3.27, 10.18, 7.74], [9.13, 2.5, 10.35], [8.65, 1.53, 8.08], [6.3, 4.65, 2.38], [5.49, 7.27, 5.75], [7.84, 6.23, 6.47], [3.88, 4.63, 1.85], [7.71, 8.66, 5.47], [2.24, 7.71, 9.02], [10.88, 1.19, 8.91], [8.45, 1.44, 1.65], [1.81, 3.07, 7.96], [0.66, 6.16, 0.13], [4.53, 3.2, 8.96], [9.43, 4.39, 5.57], [3.83, 1.53, 7.12], [4.87, 10.61, 3.14], [1.33, 10.87, 0.54], [10.22, 3.59, 8.12], [2.69, 4.1, 10.47], [6.73, 4.52, 4.99], [0.28, 3.14, 3.95], [5.7, 5.69, 7.65], [3.12, 6.51, 0.02], [7.37, 7.08, 0.69], [9.89, 5.88, 7.74], [5.49, 9.82, 6.43], [9.26, 1.39, 4.16], [3.02, 8.32, 6.11], [10.25, 3.79, 1.36], [8.06, 9.73, 1.15], [10.84, 5.4, 3.44], [1.64, 6.91, 4.7], [8.78, 8.15, 2.99], [1.96, 9.28, 3.54], [3.11, 10.83, 5.17], [5.73, 9.75, 9.03], [9.69, 5.15, 10.11], [7.77, 4.15, 7.83], [8.03, 8.69, 9.91], [3.46, 9.48, 10.16], [6.82, 8.0, 7.74], [10.04, 8.44, 0.59], [2.49, 4.51, 4.04], [5.44, 4.89, 10.61], [0.86, 4.71, 6.08]], "Ge": [[9.76, 10.92, 10.84], [5.28, 3.48, 6.69], [1.52, 4.59, 1.81], [1.02, 7.02, 7.05], [7.6, 6.19, 9.25], [7.48, 10.54, 3.35], [0.17, 7.78, 2.99], [2.58, 0.53, 2.79], [2.32, 2.43, 5.35], [5.28, 0.98, 5.18], [6.83, 2.68, 9.57], [4.39, 2.75, 0.48], [0.49, 3.22, 10.22], [1.11, 10.01, 8.99], [7.75, 2.54, 5.95], [5.06, 6.72, 1.46], [5.75, 9.43, 0.47], [3.57, 5.48, 8.75], [10.63, 2.13, 6.27], [9.35, 8.24, 7.43], [1.09, 9.58, 5.92], [7.81, 4.2, 0.6], [4.54, 0.74, 9.36], [4.41, 8.01, 7.95], [9.51, 6.21, 1.46], [6.08, 1.13, 1.45], [7.28, 6.59, 4.06], [3.46, 5.71, 6.03], [7.79, 10.27, 7.91], [4.19, 8.45, 4.06], [1.56, 8.41, 0.51], [10.87, 1.52, 2.08], [8.63, 3.74, 3.25], [9.71, 9.85, 4.61], [4.74, 3.38, 3.83]]}}, "density": {"method": "The volume that VASP's r²SCAN gave after the learned potential's quench.", "known_error": "Against 31 measured amorphous metals it was 3% high on average, and its root-mean-square error in a change was 9%.", "g_per_cm3": 7.75}}